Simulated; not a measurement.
{"formula": "NdFeO3", "space_group": "Pnma", "property": "the band gap in LAK, TASK, mTASK or HLE17, semilocal stand-ins for a hybrid", "method": {"name": "a meta-GGA made for gaps, starting from the crystal as relaxed in r²SCAN+U (U = 2.5 eV on Fe)", "program": "VASP 6.6.1", "settings": {"functional": "mTASK"}, "run_in": "mTASK", "in_general": "Each meta-GGA is self-consistent on the ground state's structure and magnetic order, without spin–orbit coupling. Against measured gaps, our mean signed errors for s–p semiconductors and for insulators over 4.5 eV were: TASK +0.1 and −0.5 eV, mTASK +0.4 and +0.5, LAK −0.2 and −2.4, HLE17 −0.3 and −1.7, and r²SCAN −0.6 and −2.5. All were low for oxides with empty d shells, and TASK averaged −0.7 in oxides and fluorides. VASP gives the levels, and our own scripts find the band edges. Any check in GPAW calls Libxc through a wrapper of our own for LAK and HLE17, and makes some of its PAW files afresh.", "caveats": ["Our PAW files hold the 4f electrons of Nd in the core, as those of a trivalent ion, so its 4f moments and levels are left out unless a method treats that shell by name."]}, "structure": {"cell": {"a": 5.62, "b": 7.786, "c": 5.458}, "sites": [["Nd", "4c", 0.0526, 0.25, 0.4872], ["Fe", "4a", 0, 0, 0], ["O", "4c", 0.4758, 0.25, 0.5879], ["O", "8d", 0.2065, 0.5468, 0.7064]], "relaxed_in": "r²SCAN+U (U = 2.5 eV on Fe)", "starting_structure": "a measured one from the Crystallography Open Database"}, "values": {"band_gap_in_mTASK_in_eV": 2.99, "excess_of_the_least_direct_gap_over_the_band_gap_in_mTASK_in_eV": 0}, "notes_on_the_results": {"notes": ["Band gap in mTASK, by VASP, on the structure and in the magnetic order that r²SCAN+U gave: 2.99 eV, direct, at the zone-boundary point k = (0, 0.5, 0.5). Here k is in the reciprocal axes of the conventional cell.", "Band gap in r²SCAN+U itself, by our DFT code in the ground state: 2.69 eV, direct, at the zone-boundary point k = (0, 0.5, 0.5).", "Moments within atomic spheres in mTASK: Fe 4.01 μB (r²SCAN+U has 3.93)."]}, "run_times": {"this_calculation": ["VASP, mTASK ground state and band-edge search, including its r²SCAN start (20 atoms, 36 k-points, spin-polarised): 40 min on 16 vCPUs (Intel Xeon)."]}}